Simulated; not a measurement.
{"formula": "Ba3Sn2O7", "space_group": "I4/mmm", "property": "point defect", "of": {"defect": "Ba on Sn's site"}, "method": {"name": "r²SCAN supercell at one k-point, searched from several starting structures in PBEsol, relaxed in VASP, given its energies by single points in our DFT code, corrected for its size, and set against HSE06's band edges", "program": "VASP 6.6.1 for the supercells' structures, with our DFT code for their energies, our DFT code for the band edges and the permittivity, and pydefect 0.10.1 for the correction", "known_error": "This sort of defect wasn't checked systematically, but donors' levels deeper than 0.1 eV were 0.4 eV from measured ones on average, and anion vacancies' 0.6 eV, and localised holes were up to 0.8 eV too deep; formation energies were 0.5 eV off for Schottky and Frenkel pairs, nearly all in halides, and a like calculation of neutral oxygen vacancies was 0.8 eV off. All those tests but the oxygen vacancies' had VASP's energies for the supercells, and not our DFT code's. The cells weren't relaxed again in our DFT code, which would usually change the energies only slightly. A capture's relaxation and emission peak are more sensitive to that."}, "notes": ["Charges from +2 to −2 were calculated, in a supercell of 108 atoms whose images lie 12.4 Å apart. There, at one mean-value k-point, away from Γ, VASP relaxed 23 defect structures with PBEsol, and then, with r²SCAN, the best at each charge that the defect held. A relaxation stops, often at its first step in the second functional, once it is predicted to gain under 4 meV more in the first or 8 meV in the second, and that gain is counted. One that runs out of steps may have up to 50 meV left. The size correction (after Kumagai and Oba) uses a static permittivity of 14.0 to 18.8 by axis.", "This Ba has no valence electron left to give once the defect's charge is −2, so at +2 the further holes are on the host's atoms. Only the nearest neighbours are listed, so longer bonds may be left out. HSE06 often makes so wide a gap too narrow, by a few tenths of an eV or, in the widest, by over 2 eV, so levels may lie further from one edge or both than is given, and one just inside the true gap may be missed. The edges' error also passes into the formation energies of charged states, and of those with a shallow or localised carrier.", "The remaining notes are on the crystal's structure and ground state.", "The gap in r²SCAN is typically 20 to 30% too narrow, by our tests."], "caution": "Some of these results are doubtful; see the notes after them.", "values": {"host_band_gap_eV": 3.54, "stable_charges": [2, 1, -1, -2], "further_charges_may_be_stable": true, "transition_levels": [{"charges": "+2/+1", "above_valence_band_eV": 1.02, "below_conduction_band_eV": 2.52}, {"charges": "+1/-1", "above_valence_band_eV": null, "below_conduction_band_eV": null}, {"charges": "-1/-2", "above_valence_band_eV": 1.94, "below_conduction_band_eV": 1.6, "kind": "hole localised at the defect"}], "formation_energy_with_fermi_level_at_valence_band_top_eV": {"+2": 2.93, "+1": 3.95, "0": 5.26, "-1": 6.45, "-2": 8.38}, "formation_energy_with_fermi_level_in_mid_gap_eV": 4.68, "growth_for_these_energies": {"favours_the_defect": "most", "chemical_potentials_from_elements_at_0_K_eV": {"Ba": -4.84, "Sn": -4.2}, "in_equilibrium_with": ["O₂ gas at 1000 K and 1 bar", "solid Ba₂SnO₄ from the Materials Project"]}, "opposite_growth": {"chemical_potentials_from_elements_at_0_K_eV": {"Ba": -2.83, "Sn": 0.0}, "in_equilibrium_with": ["elemental Sn", "solid Ba₄Sn₃O₁₀ (structure by analogy)"], "adds_to_formation_energy_eV": 2.19}, "unpaired_electrons": {"+2": 0, "+1": 1, "-1": 1, "-2": 0}, "capture_of_a_carrier": {"charge_before": -1, "captures": "electron", "zero_phonon_line_eV": 1.6, "relaxation_energy_eV": 0.69, "mean_phonon_energy_meV": 46, "huang_rhys_factor": 15.0, "classical_barrier_to_nonradiative_capture_eV": 0.31, "emission_peak_if_radiative_eV": 0.92, "emission_width_at_300_K_eV": 0.5}}, "structure": {"cell": {"a": 4.148, "c": 21.564}, "sites": [["Ba", "2a", 0, 0, 0], ["Ba", "4e", 0, 0, 0.1853], ["Sn", "4e", 0, 0, 0.4038], ["O", "2b", 0, 0, 0.5], ["O", "4e", 0, 0, 0.3084], ["O", "8g", 0, 0.5, 0.0952]], "relaxed_in": "r²SCAN", "starting_structure": "a calculated one from the Open Quantum Materials Database"}, "ground_state": {"method": "r²SCAN", "program": "our DFT code", "energy_above_hull_meV_per_atom": 0, "magnetic_order": "none"}, "notes_on_the_results": {"notes": ["Aligned by the mean electrostatic potential, HSE06's valence-band top lies 0.83 eV below r²SCAN's, and its conduction-band bottom 0.12 eV above r²SCAN's, whose gap is 2.59 eV with the supercell's settings. These values leave out spin–orbit coupling, which hardly changes the ground state's gap. Unless it is said below, a deep level stays put while those edges move, so its depth changes by that edge's shift.", "The formation energies and levels are from single points in our DFT code with r²SCAN, at the same k-point, on the structures that VASP relaxed: the perfect cell's and the defect's at charges of +2, +1, 0, −1 and −2, and also as the trapped hole distorts it. The elements' energies are our DFT code's too, as the chemical potentials are. The structures, the spins, the orbitals that decide which states count and the relaxation that follows a capture are VASP's. So are r²SCAN's own gap and band edges above, and the energy by which the perfect crystal traps a carrier, which therefore compares only roughly with the energies here.", "The level (+1/−1) isn't settled, since if the localised hole comes out too deep, it comes out too near the valence band. The crossing (+1/−2) doesn't depend on that, and lies 1.48 eV above the valence-band top. At the level (−1/−2) the hole is localised on a single O (one with 4 Ba neighbours). Its energy is taken from the orbital that it empties, in the distorted cell with that orbital filled, since r²SCAN would spread it out, and moves with the valence-band top from r²SCAN to HSE06.", "At a charge of −2, it has 6 O at 2.35 to 2.53 Å, where Sn had 6 O at 2.07 Å, and lies 0.3 Å off the site, and one O atom has moved 0.9 Å away from the defect's site. At a charge of +1, with one unpaired electron and 63% of the atoms' spin on one O, it has 6 O at 2.37 to 2.67 Å, where Sn had 6 O at 2.07 Å, and lies 0.6 Å off the site, and one O atom has moved 1.8 Å away from the defect's site, and two O have formed a bond of 1.52 Å. At a charge of +2, it has 6 O at 2.38 to 2.64 Å, where Sn had 6 O at 2.07 Å, and lies 0.7 Å off the site, and one O atom has moved 1.8 Å away from the defect's site, and two O have formed a bond of 1.52 Å. At a charge of −1 the defect has the localised hole. 65% of its orbital is on one O, with 22% in all on two Ba nearby. The O's 4 bonds to Ba, of 2.35 to 2.61 Å, change by between −0.07 and +0.54 Å. The O moves 0.76 Å relative to those neighbours.", "At a charge of −1 the defect can capture an electron from the conduction-band bottom, which frees 1.60 eV. The atoms then move, by 4.3 amu^½ Å in mass-weighted distance, and give 0.69 eV to phonons, so the emission peaks at 0.92 eV. Of that relaxation, 0.28 eV is the correction for the cell's size, mostly for the ions' polarisation beyond it. The motion and its forces are only those within the cell. By the forces that set off that motion, the phonons' mean energy is 46 meV, and so the Huang–Rhys factor is 15. That makes the band 0.42 eV wide at half its height in the cold, and 0.50 eV at 300 K. The two states' parabolas cross 0.31 eV up, which is the classical barrier to capture without light. Any error in HSE06's gap passes into these energies. Stiff modes rule the phonons' mean energy, so the Huang–Rhys factor is a lower bound. In our tests in GaN, this method's emission peaks were 0.15 to 0.9 eV too low.", "By this method a hole also traps itself in the perfect crystal, by 0.39 eV, so no more than the rest of its depth binds it to the defect.", "These numbers aren't settled, and are only for information. Counted from the valence-band top, the runs put the level (+1/−1) at 1.25 eV.", "O₂ is taken as no richer than at 1000 K and 1 bar, and all else is at 0 K. The supercell's shape and volume were held, and the strain around this Ba reaches its images, so the formation energies may be too high or too low."]}, "run_times": {"this_property": ["Our DFT code, r²SCAN single point, 8 runs: from 6 s (12 atoms, 64 k-points) to 4.4 min (108 atoms, 1 k-point, spin-polarised) on 4 vCPUs (Intel Xeon), summing to 15 min.", "Our DFT code, HSE06 single point with band energies (12 atoms, 64 k-points, bands at 1 k-point): 16 min on 16 vCPUs (Intel Xeon).", "Our DFT code, r²SCAN single point with band energies (12 atoms, 147 k-points, bands at 4 k-points): 6 s on 4 vCPUs (AMD EPYC).", "Our DFT code, r²SCAN DFPT Γ-point phonons, permittivity and Born charges with their ground state (12 atoms, 100 k-points, further k-points of its own for the field's response): 27 s on 16 vCPUs (AMD EPYC).", "pydefect, finite-size charge corrections, 32 runs: 1 to 6 s each on 4 vCPUs, summing to 88 s.", "Our DFT code, r²SCAN single point with band energies (12 atoms, 147 k-points, bands at 19 k-points): 10 s on 4 vCPUs (Intel Xeon).", "Its runs, timed or not, include those on the perfect crystal, and any on an element, but not those behind its hull of competing phases."]}}